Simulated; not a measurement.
{"formula": "DyAsSe", "space_group": "Pnma", "property": "plasma frequency and Fermi velocity", "method": {"name": "r²SCAN", "program": "Our DFT code and BoltzTraP2 26.3.1", "known_error": "In our tests on 28 metals, its plasma frequencies missed the measured ones by 13% in the median and were mostly too high, most of all in the magnets Fe and FeSn, at 1.7 and 2.6 times the measured."}, "notes": ["The remaining notes are on the crystal's structure and ground state.", "Dy is calculated as trivalent, with its 4f electrons held in the core, so their moment and levels are left out. Its PAW file is pslibrary's, regenerated with an added f projector that was set by agreement with VASP."], "caution": "Some of these results are doubtful; see the notes after them.", "structure": {"cell": {"a": 17.468, "b": 3.886, "c": 3.929}, "sites": [["Dy", "4c", 0.1397, 0.25, 0.234], ["As", "4c", 0.0018, 0.25, 0.7123], ["Se", "4c", 0.3125, 0.25, 0.2364]], "relaxed_in": "r²SCAN", "starting_structure": "a calculated one from the Materials Project"}, "values": {"plasma_frequency_eV": null, "rms_fermi_velocity_1e5_m_per_s": null, "resistivity_times_mean_free_path_1e-16_ohm_m2": null}, "ground_state": {"method": "r²SCAN", "program": "our DFT code", "energy_above_hull_meV_per_atom": 0, "magnetic_order_without_4f_moments": "none"}, "notes_on_the_results": {"notes": ["The sums over the Fermi surface are at 300 K, without spin–orbit coupling. The plasma frequency is Drude's, unscreened. All electrons are taken to have one mean free path λ, which isn't calculated. Correlations that make electrons heavier are left out. The figures below failed a check, so they are only a guide, and aren't given as values.", "The plasma frequency is 0.65 eV along b, 0.37 along c and 0.12 along a, with a root mean square of 0.44. The root-mean-square velocity is 5.35 × 10⁵ m/s. On their own k-mesh, these sums have 0.006 states per eV and atom at the Fermi level.", "The resistivity times λ is 803 × 10⁻¹⁶ Ω m² along b, 1700 along c and 13000 along a, with a harmonic mean of 1600. A product of over 999 isn't given as a value, since it is only rough, and the k-mesh's noise can make it far too low.", "With under 0.02 states per eV and atom at the Fermi level the sums are unsure, since the k-meshes may miss or misjudge such small pockets of carriers. The valence and conduction bands overlap by next to nothing, if at all, so the number of carriers depends strongly on the temperature.", "A plasma frequency under 0.2 eV may be mostly the k-mesh's noise.", "These figures fail our check of the slopes at some points, where the interpolated ones are about 20% too shallow.", "The remaining notes are on the crystal's structure and ground state.", "The ground state's bands, in r²SCAN, touch or overlap only slightly, and that functional can close a real gap."]}, "run_times": {"this_property": ["Our DFT code, r²SCAN single point with band energies, 26 runs (12 atoms, 80 k-points): from 10 s (bands at 70 k-points) to 84 s (bands at 1,471 k-points) on 16 vCPUs (AMD EPYC), summing to 21 min.", "BoltzTraP2, band interpolation and Boltzmann transport, 5 runs (12 atoms): from 3 s (6 bands, 70 irreducible k-points) to 45 s (6 bands, 2,452 irreducible k-points) on 4 vCPUs (AMD EPYC), summing to 63 s.", "BoltzTraP2, band interpolation and Boltzmann transport, 2 runs (12 atoms, 6 bands): 3.0 min (6,630 irreducible k-points) and 22 min (13,237 irreducible k-points) on 32 vCPUs (AMD EPYC).", "Together these used 19 vCPU-hours."]}}